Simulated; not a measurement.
{"property": "XPS core-level shifts at a defect", "host": "cubic BN", "formula": "BN", "space_group": "F-43m", "defect": "an interstitial H", "symbol": "H_i(+1)", "charge": 1, "series": ["Core-level shifts of the host's atoms around an interstitial guest in cubic BN"], "method": "Every value is calculated by DFT, and not measured, in the plane-wave PAW program VASP 6.6.1. The cell has 216 sites, on a lattice from r²SCAN in our DFT code, with one mean-value k-point, a cutoff of 410 eV and the PAW files B_GW, H and N. The start is the lowest state of this charge in an earlier search of many sites, shapes and spins, in r²SCAN and HSE06. Its relaxation is in the meta-GGA r²SCAN, as a closed shell. That state's bonds, charges and core levels are used to choose at most three atoms, within 5.5 Å of the defect. On that structure, r²SCAN, the screened hybrid HSE06 and the GGA PBEsol give each one's binding energy as the difference of two total energies (ΔSCF), without and with a whole core hole. Its electron leaves the cell, the valence electrons relax, and the atoms and the other core electrons are held. The hole has no spin, and there is no spin–orbit coupling. Such an energy holds a constant of the PAW file, so only its shift is given, from a reference in the same supercell. Our own code aligns each cell with the perfect one by its far atoms' core levels, and takes out the potential of a charged defect's images, as Kumagai and Oba's point charges (Phys. Rev. B 89, 195205) in the crystal's calculated static permittivity. Bader charges are from critic2, with the smooth valence density summed in the whole density's basins, so they can differ from all-electron ones. The warm-ups start from neutral atoms' density, which in a charged cell draws a harmless warning from VASP's mixer (BRMIX).", "definitions": "A positive shift is to a higher binding energy. It's that between two peaks of one sample, with one Fermi level, in the limit of few defects. A defect that moves the Fermi level also moves all the peaks together, which isn't counted. A charged defect's own potential is counted, with no screening by free carriers or by a nearby defect of the other sign. The initial-state part is from the Kohn–Sham core level in the ground state, and the screening part is the rest, which is negative where the electrons screen the hole better than at the reference. The final state is the one that an SCF with a closed shell reached, and there are no satellites, widths or intensities. Few atoms lie beside a dilute defect, so a shift doesn't show that its peak could be seen. A small v is a vacancy.", "lab_check": "This method missed its lab check, whose mark was a mean miss of 25%. On 36 shifts of a host's atom with one or two known bonds changed, r²SCAN's mean miss was 0.63 eV, or 56% of the measured shifts' mean size (59% in HSE06 and 52% in PBEsol). Of the 34 that were measured at 0.3 eV or more, it gave 33 the right sign and 1 almost no shift, but it gave the smaller shift of Si–H in silicon the wrong sign. All are lines of O, C, Si, Ge or As, so no metal's line was checked, and none was measured at a lone defect in a bulk crystal. They are of the same bond at a surface, at an interface or in a film, where its strain, screening and charge differ. Our shift was too large in 13 of the 14 where our defect was charged (mostly O–H), and too small in 15 of the 22 where it was neutral. On 6 shifts between two forms of a guest, mostly in heavily doped or implanted samples, r²SCAN's mean miss was 2.55 eV (89%), with every sign right. Most of that miss is from two shifts in SiO₂ between forms of opposite charge, which it made about 2.5 times too large.", "known_error": "In our tests in r²SCAN, a cell about twice as large moved 35 shifts at 16 charged defects by a mean 0.02 eV (1.5% of their mean size) and at most 0.08, and 12 shifts at 6 neutral ones by a mean 0.04 eV (6%) and at most 0.15, at a deep defect in silicon. A cutoff of 600 eV with harder PAW files for the light elements moved 20 shifts by a mean 0.01 eV (0.7%). Like atoms' core levels in the perfect cells differ by up to 0.04 eV, and mostly by under 0.01, so a shift of under 0.1 eV means little. Searching 61 defects again, with three times the random moves, found a lower state at 7 of their 183 stable charges (4%).", "notes": ["H has no core level.", "In our test on one pair of gas molecules, the frozen core of this PAW file for B made the B 1s shift 7% larger than all-electron ΔSCF's in PySCF."], "lines": [{"line": "N 1s", "atom": "N2", "which": "an N that is bonded to H, and is on or near a site of its own, 1.0 Å from the nearest part of the defect", "neighbours_in_r²SCAN": "1 H at 1.01 Å and 3 B at 1.56 Å", "Bader_charge_in_r²SCAN_e": -1.79, "against": "the line of N in the perfect crystal", "shift_eV": {"r²SCAN": 1.47, "HSE06": 1.48, "PBEsol": 1.38}, "agreement_between_methods": "The three methods agree on the sign. They span 0.10 eV, or 7% of their mean size.", "parts_in_r²SCAN_eV": {"initial_state": 1.53, "screening": -0.06}, "alignment_and_images_included_in_r²SCAN_eV": 0.54, "reference_sites_in_r²SCAN": [{"neighbours": "4 B at 1.56 Å", "Bader_charge_e": -2.19}]}, {"line": "B 1s", "atom": "B3", "which": "the B whose bonds the defect changes most, or one of several such, which is on or near a site of its own, 1.4 Å from the nearest part of the defect", "neighbours_in_r²SCAN": "1 H at 1.40 Å and 3 N at 1.46 to 1.51 Å", "Bader_charge_in_r²SCAN_e": 2.18, "against": "the line of B in the perfect crystal", "shift_eV": {"r²SCAN": 1.79, "HSE06": 1.94, "PBEsol": 1.69}, "agreement_between_methods": "The three methods agree on the sign. They span 0.25 eV, or 14% of their mean size.", "parts_in_r²SCAN_eV": {"initial_state": 1.88, "screening": -0.09}, "alignment_and_images_included_in_r²SCAN_eV": 0.53, "reference_sites_in_r²SCAN": [{"neighbours": "4 N at 1.56 Å", "Bader_charge_e": 2.19}]}], "structure_in_r²SCAN": {"shape": "One H lies between the sites, with 1 N at 1.01 Å. Of the host's other atoms, these have drawn apart: N–B from 1.56 to 2.20 Å.", "largest_force_eV_per_Å": 0.01, "triplet_above_the_closed_shell_at_this_structure_and_k_point_eV": 4.46, "nearest_and_most_shifted_atoms": {"columns": "atom, x, y and z (Å from the defect's middle), Bader charge (e), and initial-state shift (eV; B 1s and N 1s) from its own site in the perfect crystal, or for one of the defect's own atoms from its reference", "rows": ["H1 0.000 0.000 0.000 +0.28 –", "N2 -0.159 0.698 -0.706 -1.79 +1.53", "B3 1.174 -0.543 0.534 +2.18 +1.88", "N4 0.028 -1.237 1.228 -2.18 +1.40", "B5 -0.980 1.560 0.298 +2.20 +0.72", "B6 -0.980 -0.307 -1.567 +2.20 +0.72", "N7 -1.810 0.591 1.204 -2.19 +0.72", "N8 -1.810 -1.213 -0.599 -2.19 +0.72", "N9 1.826 0.565 1.230 -2.20 +1.19", "N10 1.826 -1.238 -0.574 -2.20 +1.18", "B11 0.902 1.509 -1.517 +2.21 +0.83", "B12 -0.906 -0.304 2.129 +2.19 +0.87", "B13 -0.906 -2.138 0.296 +2.19 +0.87", "N14 -0.013 2.386 1.203 -2.19 +0.68", "N15 -0.013 -1.211 -2.394 -2.19 +0.67", "B16 0.886 1.485 2.123 +2.20 +0.83", "B17 0.926 -2.169 2.161 +2.19 +0.90"]}, "primitive_cell_Å": ["1.8049 -1.8049 0.0000", "-1.8049 0.0000 -1.8049", "1.8049 1.8049 0.0000"], "supercell_matrix": [[-3, 0, 3], [-3, 0, -3], [-3, -6, -3]], "nearest_image_Å": 10.8}, "run_times": ["r²SCAN relaxation in VASP, with core levels and a triplet's single point (217 atoms): 729 s on 16 vCPUs (AMD EPYC).", "r²SCAN relaxation of the perfect cell in VASP, with core levels (216 atoms): 154 s on 16 vCPUs (AMD EPYC).", "r²SCAN single point in VASP, and its Bader charges in critic2, 2 runs (216 to 217 atoms): 114 to 168 s each on 16 vCPUs (AMD EPYC, Intel Xeon).", "r²SCAN single points without a core hole and with each, in VASP, from a semilocal warm-up, 3 runs (216 to 217 atoms): 161 to 410 s each on 16 vCPUs (AMD EPYC).", "HSE06 single point without a core hole, in VASP, from a semilocal warm-up, 2 runs (216 to 217 atoms): 555 to 563 s each on 16 vCPUs (AMD EPYC, Intel Xeon).", "HSE06 single point with a core hole, in VASP, from a semilocal warm-up, 4 runs (216 to 217 atoms): 319 to 615 s each on 16 vCPUs (AMD EPYC, Intel Xeon).", "PBEsol single points without a core hole and with each, in VASP, from a semilocal warm-up, 3 runs (216 to 217 atoms): 101 to 179 s each on 16 vCPUs (AMD EPYC).", "PBEsol single point without a core hole, in VASP, from a semilocal warm-up (216 atoms): 150 s on 16 vCPUs (AMD EPYC)."]}